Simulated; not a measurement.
{"formula": "Y3Co7Ni2", "space_group": "R-3m", "property": "plasma frequency and Fermi velocity", "method": {"name": "r²SCAN", "program": "The DFT code and BoltzTraP2 26.3.1", "known_error": "In our tests on 28 metals, its plasma frequencies missed the measured ones by 13% in the median and were mostly too high, most of all in the magnets Fe and FeSn, at 1.7 and 2.6 times the measured."}, "notes": ["BoltzTraP2 interpolated the bands from 826 irreducible k-points. The sums over the Fermi surface are at 300 K, without spin–orbit coupling. The plasma frequency is Drude's, unscreened. All electrons are taken to have one mean free path λ, which isn't calculated. Correlations that make electrons heavier are left out.", "These are the figures of the magnetic order that is given, and can change much with that order.", "The remaining notes are on the crystal's structure and ground state.", "r²SCAN puts the magnetic metals Cr, Fe and Co too low in energy beside many of their compounds, so one that has been made can seem unstable, most of all where that element is among its competing phases.", "r²SCAN can give a metal moments that are too large, or that the real one lacks, and can choose the wrong order."], "caution": "The crystal's structure or ground state is in some doubt; see the notes after the results.", "structure": {"cell": {"a": 4.929, "c": 24.78}, "sites": [["Y", "3a", 0, 0, 0], ["Y", "6c", 0, 0, 0.14], ["Co", "3b", 0, 0, 0.5], ["Co", "18h", 0.1692, 0.8308, 0.2524], ["Ni", "6c", 0, 0, 0.3316]], "relaxed_in": "r²SCAN", "starting_structure": "a calculated one from the Open Quantum Materials Database"}, "values": {"plasma_frequency_eV": 3.2, "rms_fermi_velocity_1e5_m_per_s": 2.61, "resistivity_times_mean_free_path_1e-16_ohm_m2": 15.0, "lowest_plasma_frequency_eV": 3.07, "highest_plasma_frequency_eV": 3.46, "resistivity_times_mean_free_path_along_best_axis_1e-16_ohm_m2": 13.7, "resistivity_times_mean_free_path_along_worst_axis_1e-16_ohm_m2": 15.7, "spin_polarisation_of_current_percent": 44}, "ground_state": {"method": "r²SCAN", "program": "dft", "energy_above_hull_meV_per_atom": 53, "magnetic_order": "ferromagnetic", "kind_of_order_is_decided_in_this_method": false}, "notes_on_the_results": {"notes": ["The plasma frequency is 3.07 eV in the ab plane and 3.46 along c, with a root mean square of 3.20.", "The resistivity times λ is 15.7 × 10⁻¹⁶ Ω m² in the ab plane and 13.7 along c, with a harmonic mean of 15.0.", "The mean plasma frequency is 2.71 eV for the majority spin and 1.70 eV for the minority spin, which add in squares. In these sums the two spins have 0.22 and 0.61 states per eV and atom, with root-mean-square velocities of 4.32 and 1.61 × 10⁵ m/s. With one relaxation time, the current's spin polarisation is 44%, in favour of the majority spin.", "The remaining notes are on the crystal's structure and ground state.", "The magnetic order is undecided, since the lowest states are too close to rank with confidence."]}, "run_times": {"this_property": ["r²SCAN single point with band energies, 9 runs (12 atoms, 512 k-points, spin-polarised): from 19 s (bands at 58 k-points) to 50 s (bands at 320 k-points) on 16 vCPUs (AMD EPYC), summing to 5.9 min.", "BoltzTraP2, band interpolation and Boltzmann transport, 4 runs (12 atoms, 19 bands): from 8 s (58 irreducible k-points) to 14 s (826 irreducible k-points) on 4 vCPUs (AMD EPYC), summing to 40 s.", "Together these used 97 vCPU-minutes."]}}